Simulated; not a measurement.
{"material": "monolayer MoSe₂ on Ca₂N", "family": "contacts to monolayer semiconductors", "design": {"channel": "MoSe2", "contact": "Ca2N", "face": null}, "system": "monolayer MoSe₂ on Ca₂N", "channel": "MoSe₂", "contact": "Ca₂N", "contact_structure": "rhombohedral", "contact_face": "(0001)", "method": "One unstrained sheet on a slab of the contact, relaxed in r²SCAN+rVV10 by our DFT code, with 0.1 eV of Gaussian smearing, from a structure that the learned potential PET-MAD had chosen and relaxed. The free sheet's HSE06 band edges, with spin–orbit shifts from r²SCAN in VASP, are placed by the electrostatic potential at the sheet's innermost atoms. The values are the cells' weighted mean.", "check_against_measurements": {"summary": "Against published spectra of 18 monolayers on clean conductors (such as those of Bruix et al.), hole barriers were 0.20 eV off (root mean square, and 0.64 at worst), and the change from one channel to another 0.13 eV off, while three monolayer transistors' electron barriers (Xing et al. and Liu et al.) were 0.16 to 0.63 eV under the calculated ones. The change from one contact to another is much less sure: in those spectra it was 0.23 eV off, no better than predicting no change (0.20), and in devices, mostly of thicker flakes that were calculated as one sheet, it was 0.34 eV off against 0.42, a gain that rests on one laboratory's series, with only 5 of 14 large calculated changes measured at half their size or more. One more measured contact gave no result, as its relaxation didn't settle. A later comparison, with one spectrum each of MoSSe, WSSe, PtTe₂, phosphorene, arsenene and PbI₂ (such as that of Sakano et al.), was worse: their hole barriers were 0.38 eV off (0.73 for phosphorene), and a change of channel 0.41 eV, against 0.73 for predicting none. Beyond those, only the dichalcogenides of Mo and W, PtSe₂, InSe and GaSe were compared. The other properties, the metallic compounds and most of the other contacts weren't.", "properties": {"electron barrier": {"bar": "missed, with an error of 0.23 eV in a change of contact in spectra, against 0.20 for predicting no change, though it met the bar in devices and, over all the spectra, for a change of channel", "least_change_taken_as_resolved": "0.45 eV"}, "hole barrier": {"bar": "missed, with an error of 0.23 eV in a change of contact in spectra, against 0.20 for predicting no change, though it met the bar in devices and, over all the spectra, for a change of channel", "least_change_taken_as_resolved": "0.45 eV"}}, "failed": {"a barrier's change between two contacts, against spectra": "an error in a change of 0.23 eV, against a bar of 0.40 and 0.20 for predicting no change, though it beat that against devices"}}, "limits": "This is an ideal, clean and static contact to an undoped sheet, unlike a metal that is evaporated straight onto one. The free sheet's edges are moved rigidly, which leaves out the contact's screening of the gap and the mixing of their states. Barriers read from transistors can be far lower. Only pure Fe, Co and Ni have spin, and no charge density wave is looked for. The sheet can shift one thin slab's work function by up to about 0.3 eV.", "caution": "Some of these results are doubtful; see the notes after them.", "definitions": "The electron barrier is the sheet's conduction edge less the Fermi level, and the hole barrier the Fermi level less its valence edge. The spacing is between the two facing planes of atoms. The work of separation parts the two without letting either relax.", "free_sheet": {"structure": "2H", "lattice_A": [3.304, 3.304], "ionisation_energy_eV": 5.622, "electron_affinity_eV": 3.817}, "values": {"electron_barrier_eV": 0.534, "hole_barrier_eV": 1.271, "work_function_of_slab_underside_eV": 3.575, "vacuum_level_change_on_adding_sheet_eV": 0.849, "rigid_work_of_separation_J_per_m2": 1.502, "spacing_between_outer_planes_A": 2.665}, "cells": [{"contact_thickness": "2 layers", "contact_strains": [0.0327, -0.03], "area_A2": 189.04, "weight": 1, "values": {"electron_barrier_eV": 0.534, "hole_barrier_eV": 1.271, "work_function_of_slab_underside_eV": 3.575, "vacuum_level_change_on_adding_sheet_eV": 0.849, "rigid_work_of_separation_J_per_m2": 1.502, "spacing_between_outer_planes_A": 2.665}, "largest_force_eV_per_A": 0.035, "structure_from_learned_potential": {"cell_A": [[-13.215, 0.0, 0.0], [4.955, -14.305, 0.0], [0.0, 0.0, 28.809]], "symbols": ["Mo", "Se", "Se", "Mo", "Se", "Se", "Mo", "Se", "Se", "Mo", "Se", "Se", "Mo", "Se", "Se", "Mo", "Se", "Se", "Mo", "Se", "Se", "Mo", "Se", "Se", "Mo", "Se", "Se", "Mo", "Se", "Se", "Mo", "Se", "Se", "Mo", "Se", "Se", "Mo", "Se", "Se", "Mo", "Se", "Se", "Mo", "Se", "Se", "Mo", "Se", "Se", "Mo", "Se", "Se", "Mo", "Se", "Se", "Mo", "Se", "Se", "Mo", "Se", "Se", "Ca", "Ca", "Ca", "Ca", "Ca", "Ca", "Ca", "Ca", "Ca", "Ca", "Ca", "Ca", "Ca", "Ca", "Ca", "Ca", "Ca", "N", "N", "N", "N", "N", "N", "N", "N", "N", "N", "N", "N", "N", "N", "N", "N", "N", "Ca", "Ca", "Ca", "Ca", "Ca", "Ca", "Ca", "Ca", "Ca", "Ca", "Ca", "Ca", "Ca", "Ca", "Ca", "Ca", "Ca", "Ca", "Ca", "Ca", "Ca", "Ca", "Ca", "Ca", "Ca", "Ca", "Ca", "Ca", "Ca", "Ca", "Ca", "Ca", "Ca", "Ca", "N", "N", "N", "N", "N", "N", "N", "N", "N", "N", "N", "N", "N", "N", "N", "N", "N", "Ca", "Ca", "Ca", "Ca", "Ca", "Ca", "Ca", "Ca", "Ca", "Ca", "Ca", "Ca", "Ca", "Ca", "Ca", "Ca", "Ca"], "positions_A": [[-12.238, -20.709, 20.143], [-12.229, -18.76, 21.754], [-12.205, -18.853, 18.455], [-13.878, -17.84, 20.049], [-13.9, -15.916, 21.672], [-13.879, -15.966, 18.335], [-15.565, -14.996, 19.994], [-15.567, -13.12, 21.697], [-15.624, -13.077, 18.368], [-17.244, -12.138, 20.079], [-17.23, -10.255, 21.796], [-17.265, -10.205, 18.512], [-8.945, -20.73, 20.075], [-8.914, -18.79, 21.704], [-8.942, -18.868, 18.385], [-10.575, -17.85, 20.046], [-10.598, -15.919, 21.674], [-10.576, -15.966, 18.345], [-12.248, -14.984, 19.989], [-12.265, -13.095, 21.668], [-12.275, -13.072, 18.299], [-13.932, -12.15, 20.021], [-13.902, -10.27, 21.734], [-13.974, -10.237, 18.41], [-15.577, -9.294, 20.125], [-15.531, -7.37, 21.79], [-15.58, -7.407, 18.504], [-5.655, -20.701, 20.027], [-5.646, -18.78, 21.665], [-5.631, -18.813, 18.302], [-7.293, -17.852, 19.991], [-7.311, -15.942, 21.654], [-7.319, -15.934, 18.325], [-8.962, -14.965, 19.996], [-8.998, -13.08, 21.69], [-8.963, -13.019, 18.36], [-10.633, -12.108, 20.007], [-10.636, -10.231, 21.711], [-10.619, -10.171, 18.363], [-12.281, -9.283, 20.046], [-12.241, -7.369, 21.716], [-12.277, -7.388, 18.386], [-2.342, -20.683, 20.097], [-2.354, -18.749, 21.712], [-2.284, -18.805, 18.401], [-3.993, -17.838, 19.993], [-4.009, -15.939, 21.654], [-4.016, -15.928, 18.31], [-5.668, -14.978, 19.998], [-5.69, -13.108, 21.716], [-5.703, -13.026, 18.412], [-7.338, -12.096, 20.067], [-7.357, -10.215, 21.774], [-7.307, -10.148, 18.477], [-8.982, -9.234, 20.075], [-8.984, -7.325, 21.736], [-8.918, -7.318, 18.419], [-5.672, -9.25, 20.154], [-5.665, -7.328, 21.809], [-5.62, -7.35, 18.53], [-10.784, -2.507, 15.778], [-7.213, -1.658, 15.733], [-3.66, -0.817, 15.756], [-0.005, -0.024, 15.741], [-8.422, -5.074, 15.736], [-4.861, -4.184, 15.693], [-1.234, -3.308, 15.741], [-9.54, -8.472, 15.732], [-5.966, -7.606, 15.65], [-2.365, -6.666, 15.681], [1.231, -5.842, 15.774], [-7.072, -11.008, 15.684], [-3.448, -10.064, 15.66], [0.134, -9.204, 15.74], [-4.601, -13.456, 15.714], [-1.022, -12.567, 15.739], [2.533, -11.816, 15.763], [-9.99, -6.456, 14.539], [-6.409, -5.615, 14.497], [-2.812, -4.715, 14.501], [0.806, -3.876, 14.553], [-7.535, -9.005, 14.495], [-3.932, -8.099, 14.489], [-0.345, -7.237, 14.525], [-8.683, -12.355, 14.504], [-5.053, -11.483, 14.5], [-1.462, -10.613, 14.494], [2.097, -9.82, 14.513], [-11.194, -0.536, 14.537], [-2.638, -13.996, 14.502], [0.931, -13.166, 14.502], [-8.808, -3.078, 14.529], [-5.232, -2.222, 14.494], [-1.626, -1.369, 14.513], [-10.413, -4.462, 13.27], [-6.835, -3.629, 13.235], [-3.222, -2.755, 13.238], [0.401, -1.931, 13.265], [-7.998, -7.014, 13.234], [-4.382, -6.132, 13.215], [-0.766, -5.264, 13.252], [-9.128, -10.393, 13.235], [-5.517, -9.537, 13.209], [-1.893, -8.645, 13.223], [1.663, -7.821, 13.256], [-6.673, -12.909, 13.236], [-3.051, -12.04, 13.223], [0.529, -11.193, 13.24], [-9.216, -1.109, 13.248], [-5.622, -0.25, 13.236], [2.923, -13.73, 13.246], [-11.206, -0.561, 9.505], [-2.656, -14.025, 9.505], [0.939, -13.183, 9.505], [-8.68, -12.342, 9.505], [-8.777, -3.086, 9.505], [-5.182, -2.244, 9.505], [-1.587, -1.402, 9.505], [-9.943, -6.451, 9.505], [-6.348, -5.61, 9.505], [-2.753, -4.768, 9.505], [0.842, -3.927, 9.505], [-7.514, -8.976, 9.505], [-3.919, -8.134, 9.505], [-0.324, -7.293, 9.505], [-5.085, -11.5, 9.505], [-1.49, -10.659, 9.505], [2.105, -9.817, 9.505], [-10.364, -4.488, 8.2], [-6.769, -3.646, 8.2], [-3.174, -2.805, 8.2], [0.421, -1.964, 8.2], [-7.935, -7.012, 8.2], [-4.34, -6.171, 8.2], [-0.745, -5.329, 8.2], [-9.101, -10.378, 8.2], [-5.506, -9.537, 8.2], [-1.911, -8.695, 8.2], [1.684, -7.854, 8.2], [-6.672, -12.903, 8.2], [-3.077, -12.061, 8.2], [0.518, -11.22, 8.2], [-9.198, -1.122, 8.2], [-5.603, -0.28, 8.2], [2.947, -13.744, 8.2], [-10.786, -2.524, 7.0], [-7.19, -1.683, 7.0], [-3.595, -0.842, 7.0], [0.0, 0.0, 7.0], [-8.356, -5.049, 7.0], [-4.761, -4.207, 7.0], [-1.166, -3.366, 7.0], [-9.522, -8.415, 7.0], [-5.927, -7.573, 7.0], [-2.332, -6.732, 7.0], [1.263, -5.89, 7.0], [-7.093, -10.939, 7.0], [-3.498, -10.098, 7.0], [0.097, -9.256, 7.0], [-4.664, -13.464, 7.0], [-1.069, -12.622, 7.0], [2.526, -11.781, 7.0]]}, "structure_after_dft": {"cell_A": [[-13.215, 0.0, 0.0], [4.955, -14.305, 0.0], [0.0, 0.0, 28.809]], "symbols": ["Mo", "Se", "Se", "Mo", "Se", "Se", "Mo", "Se", "Se", "Mo", "Se", "Se", "Mo", "Se", "Se", "Mo", "Se", "Se", "Mo", "Se", "Se", "Mo", "Se", "Se", "Mo", "Se", "Se", "Mo", "Se", "Se", "Mo", "Se", "Se", "Mo", "Se", "Se", "Mo", "Se", "Se", "Mo", "Se", "Se", "Mo", "Se", "Se", "Mo", "Se", "Se", "Mo", "Se", "Se", "Mo", "Se", "Se", "Mo", "Se", "Se", "Mo", "Se", "Se", "Ca", "Ca", "Ca", "Ca", "Ca", "Ca", "Ca", "Ca", "Ca", "Ca", "Ca", "Ca", "Ca", "Ca", "Ca", "Ca", "Ca", "N", "N", "N", "N", "N", "N", "N", "N", "N", "N", "N", "N", "N", "N", "N", "N", "N", "Ca", "Ca", "Ca", "Ca", "Ca", "Ca", "Ca", "Ca", "Ca", "Ca", "Ca", "Ca", "Ca", "Ca", "Ca", "Ca", "Ca", "Ca", "Ca", "Ca", "Ca", "Ca", "Ca", "Ca", "Ca", "Ca", "Ca", "Ca", "Ca", "Ca", "Ca", "Ca", "Ca", "Ca", "N", "N", "N", "N", "N", "N", "N", "N", "N", "N", "N", "N", "N", "N", "N", "N", "N", "Ca", "Ca", "Ca", "Ca", "Ca", "Ca", "Ca", "Ca", "Ca", "Ca", "Ca", "Ca", "Ca", "Ca", "Ca", "Ca", "Ca"], "positions_A": [[-12.12, -20.761, 20.17], [-12.216, -18.8, 21.782], [-12.208, -18.898, 18.447], [-13.828, -17.854, 20.079], [-13.879, -15.912, 21.692], [-13.871, -15.966, 18.356], [-15.514, -14.981, 20.02], [-15.544, -13.083, 21.667], [-15.602, -13.052, 18.409], [-17.404, -12.293, 20.108], [-17.155, -10.321, 21.763], [-17.198, -10.258, 18.592], [-9.023, -20.788, 20.107], [-8.884, -18.795, 21.687], [-8.912, -18.869, 18.425], [-10.617, -17.887, 20.073], [-10.625, -15.935, 21.679], [-10.612, -15.974, 18.399], [-12.262, -14.856, 20.032], [-12.244, -13.132, 21.867], [-12.245, -13.085, 18.133], [-13.714, -12.295, 20.046], [-13.922, -10.322, 21.698], [-13.978, -10.273, 18.463], [-15.545, -9.097, 20.172], [-15.493, -7.335, 21.939], [-15.547, -7.414, 18.374], [-5.603, -20.537, 20.072], [-5.627, -18.801, 21.876], [-5.592, -18.827, 18.153], [-7.1, -17.98, 20.036], [-7.318, -16.0, 21.648], [-7.332, -15.982, 18.384], [-8.993, -14.968, 20.039], [-9.004, -13.073, 21.7], [-8.976, -13.004, 18.447], [-10.775, -12.188, 20.062], [-10.629, -10.272, 21.744], [-10.587, -10.197, 18.413], [-12.252, -9.333, 20.076], [-12.207, -7.37, 21.694], [-12.225, -7.389, 18.42], [-2.33, -20.69, 20.152], [-2.346, -18.728, 21.727], [-2.296, -18.804, 18.459], [-4.139, -17.964, 20.05], [-3.994, -15.967, 21.643], [-4.001, -15.962, 18.36], [-5.683, -14.919, 20.041], [-5.712, -13.182, 21.869], [-5.763, -13.085, 18.307], [-7.228, -12.156, 20.126], [-7.317, -10.25, 21.824], [-7.265, -10.182, 18.525], [-8.941, -9.285, 20.135], [-8.986, -7.337, 21.761], [-8.902, -7.347, 18.475], [-5.641, -9.284, 20.208], [-5.615, -7.338, 21.826], [-5.599, -7.382, 18.57], [-10.754, -2.382, 15.791], [-7.193, -1.526, 15.761], [-3.622, -0.699, 15.764], [0.055, 0.116, 15.786], [-8.404, -4.941, 15.743], [-4.825, -4.054, 15.703], [-1.184, -3.194, 15.78], [-9.534, -8.338, 15.752], [-5.943, -7.456, 15.665], [-2.346, -6.535, 15.649], [1.238, -5.75, 15.774], [-7.037, -10.861, 15.692], [-3.442, -9.918, 15.705], [0.123, -9.091, 15.796], [-4.565, -13.324, 15.698], [-1.006, -12.457, 15.764], [2.548, -11.702, 15.772], [-9.969, -6.342, 14.545], [-6.378, -5.476, 14.519], [-2.779, -4.564, 14.519], [0.832, -3.763, 14.566], [-7.515, -8.864, 14.53], [-3.92, -7.961, 14.496], [-0.334, -7.126, 14.527], [-8.644, -12.216, 14.546], [-5.022, -11.341, 14.52], [-1.456, -10.488, 14.542], [2.106, -9.699, 14.558], [-11.157, -0.409, 14.544], [-2.605, -13.875, 14.51], [0.958, -13.048, 14.49], [-8.776, -2.954, 14.543], [-5.2, -2.092, 14.522], [-1.572, -1.231, 14.572], [-10.392, -4.346, 13.284], [-6.806, -3.496, 13.253], [-3.183, -2.621, 13.264], [0.43, -1.808, 13.295], [-7.978, -6.889, 13.249], [-4.366, -5.998, 13.213], [-0.738, -5.138, 13.257], [-9.107, -10.264, 13.268], [-5.49, -9.403, 13.22], [-1.877, -8.536, 13.239], [1.674, -7.718, 13.276], [-6.645, -12.784, 13.248], [-3.021, -11.906, 13.243], [0.543, -11.068, 13.271], [-9.185, -0.993, 13.254], [-5.592, -0.128, 13.248], [2.964, -13.608, 13.274], [-11.206, -0.561, 9.476], [-2.656, -14.025, 9.476], [0.939, -13.183, 9.476], [-8.68, -12.342, 9.476], [-8.777, -3.086, 9.476], [-5.182, -2.244, 9.476], [-1.587, -1.402, 9.476], [-9.943, -6.451, 9.476], [-6.348, -5.61, 9.476], [-2.753, -4.768, 9.476], [0.842, -3.927, 9.476], [-7.514, -8.976, 9.476], [-3.919, -8.134, 9.476], [-0.324, -7.293, 9.476], [-5.085, -11.5, 9.476], [-1.49, -10.659, 9.476], [2.105, -9.817, 9.476], [-10.364, -4.488, 8.149], [-6.769, -3.646, 8.149], [-3.174, -2.805, 8.149], [0.421, -1.964, 8.149], [-7.935, -7.012, 8.149], [-4.34, -6.171, 8.149], [-0.745, -5.329, 8.149], [-9.101, -10.378, 8.149], [-5.506, -9.537, 8.149], [-1.911, -8.695, 8.149], [1.684, -7.854, 8.149], [-6.672, -12.903, 8.149], [-3.077, -12.061, 8.149], [0.518, -11.22, 8.149], [-9.198, -1.122, 8.149], [-5.603, -0.28, 8.149], [2.947, -13.744, 8.149], [-10.786, -2.524, 6.978], [-7.19, -1.683, 6.978], [-3.595, -0.842, 6.978], [0.0, 0.0, 6.978], [-8.356, -5.049, 6.978], [-4.761, -4.207, 6.978], [-1.166, -3.366, 6.978], [-9.522, -8.415, 6.978], [-5.927, -7.573, 6.978], [-2.332, -6.732, 6.978], [1.263, -5.89, 6.978], [-7.093, -10.939, 6.978], [-3.498, -10.098, 6.978], [0.097, -9.256, 6.978], [-4.664, -13.464, 6.978], [-1.069, -12.622, 6.978], [2.526, -11.781, 6.978]]}}], "notes_on_the_results": {"notes": ["the contact's top layer has distorted, by up to 0.11 Å, as in a charge density wave that fits this cell or by the sheet's pull, while the slab's bottom was held flat, so the barriers and the step in the vacuum level include any change that this makes in the contact", "the sheet is chemically bound, by over 1 J/m², so mixed states may lie in its gap, and the barriers only say where the free sheet's edges would lie"]}, "run_times": ["starting structure from the learned potential PET-MAD (162 atoms): 70 s on 16 vCPUs (Intel Xeon).", "r²SCAN+rVV10 relaxation in our DFT code (162 atoms): 2,840 s on 60 vCPUs (AMD EPYC).", "r²SCAN+rVV10 single point in our DFT code (162 atoms): 855 s on 60 vCPUs (AMD EPYC).", "r²SCAN+rVV10 single points on the whole and its two parts in our DFT code (162 atoms): 662 s on 60 vCPUs (AMD EPYC)."]}